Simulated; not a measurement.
{"subject": "A step of wet etching: the Ge–O bond of Ge(OH)₃–OSiH₃, attacked in water by H₂PO₄⁻, with 3 further water molecules", "context": "The cluster is a free molecule that stands for one site of SiGe's oxide, with no lattice to hold it. The etchant is met in hot phosphoric acid. Clusters and etchants are crossed systematically, so this needn't be a workable etch, and one step's rate isn't a film's etch rate.", "cluster_smiles": "[OH][Ge:1]([OH])([OH])[O:2][SiH3]", "etchant_smiles": "[O-:3]P(O)(O)=O", "numbered_atoms": "1 is the centre, 2 leaves it, and 3 or an atom like it attacks. Protons on N, O, S and halogens are free to move, so the names are of the starting forms.", "total_charge": -1, "method": {"search": "A learned potential (OrbMol-v2), with a correction for the solvent that we fitted to DFT, searched at random for the complexes, intermediates and saddles, with protons passing directly or by way of the other molecules. It kept only paths on which the named etchant breaks the named bond, though a water may bind the centre too, and which leave the cluster's other bonds whole. So an attack by another of the molecules, on another bond or on a capping group may be faster. Most of that search ran on a quicker network that we taught to copy the potential, which then refined the lowest. All structures are closed shells, so no path by way of radicals, or of the solid's own electrons and holes, was searched.", "structures_and_vibrations": "B3LYP-D4 in PySCF, in a C-PCM continuum of water with SMD's radii (but at least 2 Å for metals), then converged the lowest candidates, followed each saddle downhill to both its ends by relaxations in short steps, and gave the vibrations, by differences of its forces. Its basis is def2-SVP on H to F, and def2-TZVP on heavier atoms without the main groups' f functions, with diffuse functions on N, chalcogens and halogens. Every structure, vibration and energy here is from DFT or beyond. ", "energies": "Final energies are single points by PySCF, in the def2-TZVPD basis with density fitting, in SMD's continuum of water at 25 °C, with SMD18's radii for Br and I and at least 2 Å for each metal. Elements past Kr have def2's scalar-relativistic core potentials, and there is no other relativity, no spin–orbit coupling and no counterpoise correction. The second continuum is C-PCM, with 1.2 times the van der Waals radii (1.32 Å for H, and at least 2.4 Å for metals) and no surface tensions. The values in a vacuum are on the same structures. There most ions with two or more negative charges don't bind their last electrons, which only the basis holds in. CCSD(T) is a composite estimate of its basis limit in a vacuum, with ωB97M-V's solvation energy added: Hartree–Fock in quadruple zeta, MP2's correlation extrapolated from triple and quadruple zeta (both by PySCF), and Psi4's DLPNO-CCSD(T) less its local MP2 in triple zeta, with its normal cut-offs, but for a tight one on pairs and looser ones on triples. The bases are jun-cc-pV(n+d)Z for H, B to F and Al to Cl, cc-pwCVnZ for the d block, and aug-cc-pwCVnZ less its highest diffuse shell for the heavier p block, with core potentials from Cu on. The d block's outer cores and the heavier p block's d shells are correlated, and other cores are frozen. On 14 small reactions of ours, the local approximation was 0.014 eV (0.6% of their mean size) from canonical CCSD(T) on average, and at most 0.04 eV (3%), and bound every complex a little too weakly.", "charges_and_bond_orders": "Charges, Wiberg's bond orders (both in intrinsic atomic orbitals) and frontier levels are ωB97M-V's in SMD. Atoms are numbered by their lines in that point's own structure, and angles are in degrees.", "free_energies": "A free energy adds to each method's energy the zero-point and thermal terms of a rigid rotor and harmonic oscillator, with Grimme's free-rotor entropy for soft modes, at 1 mol/L. Each state is the lowest arrangement that was found for it, with no symmetry number or entropy of conformers, so values are for one bond. Changes of conformer and of hydrogen bonds, the moves of protons away from an intermediate's centre or within the reactants' and products' complexes, and a metal's uptake of water are all taken to be fast.", "barriers_and_rates": "The barrier is the largest rise in free energy along the path, from the separate reactants, their complex, or any intermediate that is reached before that rise's top. B3LYP-D4, with estimated thermal terms, judges which minima off the path are so reached. But where such a minimum seemed deep enough to raise the barrier, and its way in lay within about 30 kJ/mol of that top, ωB97M-V at 25 °C settles it for all methods. Every method's barrier is along the path that is lowest by ωB97M-V, which needn't be its own lowest. Rates are Eyring's, with no tunnelling or recrossing. The continuum is that of pure water at 25 °C at every temperature, which is a rough stand-in for a hot or concentrated bath, and its own entropy is counted in the energy. Bringing molecules together costs a gas's entropy here, so a barrier from the separate reactants probably grows too fast with temperature, by roughly 15 kJ/mol in 100 K, and these rates give no reliable activation energy."}, "known_errors": "These calculations missed their check against measurements, in every method. On 31 measured rates of molecules in water, ωB97M-V's barriers are 13 kJ/mol (17%) off on average, which is over a hundredfold in rate. It orders 49 of 53 clearly different pairs of molecules' rates rightly, but its differences are about as far off as the measured ones are large. Against 19 etch rates of Si, Ge and their compounds, each taken as one site's barrier, it's 27 kJ/mol (30%) off, and orders only 16 of 21 clear pairs rightly, so it doesn't predict selectivities. Its 22 activation energies are 30 kJ/mol (51%) too low on average. No molecule tested an oxidation, fluoride's attack on Si, or any bond of Si or Ge but Si–O, and nothing tested HfO₂, ZrO₂, a low-k film or any III–V compound but AlN. In our own tests, three new searches in place of the one, with an earlier and less thorough way of following them up, moved 102 barriers by 4 kJ/mol (6%) on average, 13 of them by over 10, and by at most 26. Converging and vibrating the structures again in a triple-zeta basis on every atom moved 21 smaller cases' barriers by 1.2 kJ/mol (1.4%) on average, and by at most 4. The forces leave out the grid's response. Adding it, on a finer grid, moved 34 structures' free energies by 0.3 kJ/mol on average (0.4% of a typical barrier), and by at most 3.", "separate_reactants": {"about": "The zero of every level is the cluster alone at 1 mol/L, and the etchant together with its waters at 1 mol/L, each in the continuum.", "cluster": {"centre": "Ge2", "centre's_charge": 1.8, "centre's_neighbours": [{"atoms": "Ge2–O5", "group": "O(Si), which leaves", "length_ang": 1.762, "bond_order": 0.74, "charge": -0.98, "hydrogen_bonds_accepted": 0}, {"atoms": "Ge2–O1", "group": "OH", "length_ang": 1.772, "bond_order": 0.78, "charge": -0.86, "hydrogen_bonds_accepted": 0, "angle_from_the_leaving_atom": 102}, {"atoms": "Ge2–O3", "group": "OH", "length_ang": 1.771, "bond_order": 0.78, "charge": -0.87, "hydrogen_bonds_accepted": 0, "angle_from_the_leaving_atom": 113}, {"atoms": "Ge2–O4", "group": "OH", "length_ang": 1.771, "bond_order": 0.78, "charge": -0.87, "hydrogen_bonds_accepted": 0, "angle_from_the_leaving_atom": 112}], "highest_filled_eV": -11.138, "lowest_empty_eV": 0.47, "imaginary_modes_counted_as_real_per_cm": ["2i"]}, "etchant_with_its_waters": {"molecules": "H₂PO₄⁻ + 3 H₂O", "highest_filled_eV": -10.132}}, "mechanism": "associative: the centre takes a new group, and the bond breaks afterwards", "lowest_path_found": [{"point": "the reactants' complex", "molecules": "GeSiH₆O₄ + H₂PO₄⁻ + 3 H₂O", "free_energy_at_25_C_kJ_per_mol": {"ωB97M-V": 6.7, "PBE0-D3(BJ)": 0.8, "r²SCAN-D4": -2.6, "LC-ωPBE-D3(BJ)": 7.6, "ωB97M-V in C-PCM": -4.3}, "energy_without_thermal_terms_by_ωB97M-V_kJ_per_mol": -60.1, "centre": "Ge2", "centre's_charge": 1.77, "centre's_neighbours": [{"atoms": "Ge2–O5", "group": "O(Si), which leaves", "length_ang": 1.763, "bond_order": 0.75, "charge": -0.98, "hydrogen_bonds_accepted": 0}, {"atoms": "Ge2–O1", "group": "OH", "length_ang": 1.779, "bond_order": 0.75, "charge": -0.86, "hydrogen_bonds_accepted": 1, "angle_from_the_leaving_atom": 107}, {"atoms": "Ge2–O3", "group": "OH", "length_ang": 1.769, "bond_order": 0.79, "charge": -0.9, "hydrogen_bonds_accepted": 0, "angle_from_the_leaving_atom": 107}, {"atoms": "Ge2–O4", "group": "OH", "length_ang": 1.77, "bond_order": 0.8, "charge": -0.89, "hydrogen_bonds_accepted": 0, "angle_from_the_leaving_atom": 106}], "imaginary_modes_counted_as_real_per_cm": ["19i"]}, {"point": "saddle 1", "what": "Between the two ends of its descents, Ge2–O11 forms.", "unstable_mode_per_cm": "87i", "that_mode_mostly_changes": ["Ge2–O11"], "free_energy_at_25_C_kJ_per_mol": {"ωB97M-V": 22.5, "PBE0-D3(BJ)": 23.0, "r²SCAN-D4": 18.6, "LC-ωPBE-D3(BJ)": 25.4, "ωB97M-V in C-PCM": 13.1}, "energy_without_thermal_terms_by_ωB97M-V_kJ_per_mol": -47.0, "centre": "Ge2", "centre's_charge": 1.75, "centre's_neighbours": [{"atoms": "Ge2–O5", "group": "O(Si), which leaves", "length_ang": 1.794, "bond_order": 0.68, "charge": -0.99, "hydrogen_bonds_accepted": 0}, {"atoms": "Ge2–O1", "group": "OH", "length_ang": 1.788, "bond_order": 0.73, "charge": -0.84, "hydrogen_bonds_accepted": 1, "angle_from_the_leaving_atom": 103}, {"atoms": "Ge2–O3", "group": "OH", "length_ang": 1.787, "bond_order": 0.74, "charge": -0.84, "hydrogen_bonds_accepted": 1, "angle_from_the_leaving_atom": 98}, {"atoms": "Ge2–O4", "group": "OH", "length_ang": 1.773, "bond_order": 0.79, "charge": -0.86, "hydrogen_bonds_accepted": 0, "angle_from_the_leaving_atom": 100}, {"atoms": "Ge2–O11", "group": "O(P)", "length_ang": 2.459, "bond_order": 0.18, "charge": -1.06, "hydrogen_bonds_accepted": 0, "angle_from_the_leaving_atom": 171}]}, {"point": "intermediate 1", "what": "an adduct", "molecules": "GeSiH₈PO₈⁻ + 3 H₂O", "free_energy_at_25_C_kJ_per_mol": {"ωB97M-V": 9.0, "PBE0-D3(BJ)": 10.6, "r²SCAN-D4": 2.4, "LC-ωPBE-D3(BJ)": 12.4, "ωB97M-V in C-PCM": -3.2}, "energy_without_thermal_terms_by_ωB97M-V_kJ_per_mol": -65.2, "centre": "Ge2", "centre's_charge": 1.73, "centre's_neighbours": [{"atoms": "Ge2–O5", "group": "O(Si), which leaves", "length_ang": 1.874, "bond_order": 0.56, "charge": -0.99, "hydrogen_bonds_accepted": 1}, {"atoms": "Ge2–O1", "group": "OH", "length_ang": 1.807, "bond_order": 0.7, "charge": -0.84, "hydrogen_bonds_accepted": 1, "angle_from_the_leaving_atom": 92}, {"atoms": "Ge2–O3", "group": "OH", "length_ang": 1.794, "bond_order": 0.74, "charge": -0.87, "hydrogen_bonds_accepted": 0, "angle_from_the_leaving_atom": 92}, {"atoms": "Ge2–O4", "group": "OH", "length_ang": 1.822, "bond_order": 0.66, "charge": -0.82, "hydrogen_bonds_accepted": 2, "angle_from_the_leaving_atom": 91}, {"atoms": "Ge2–O11", "group": "O(P)", "length_ang": 1.952, "bond_order": 0.47, "charge": -0.98, "hydrogen_bonds_accepted": 0, "angle_from_the_leaving_atom": 178}]}, {"point": "saddle 2", "what": "Between the two ends of its descents, Ge2–O5 breaks and H21 moves from O9 to O5.", "unstable_mode_per_cm": "550i", "that_mode_mostly_changes": ["O9–H21", "O5–H21"], "free_energy_at_25_C_kJ_per_mol": {"ωB97M-V": 30.4, "PBE0-D3(BJ)": 30.1, "r²SCAN-D4": 20.0, "LC-ωPBE-D3(BJ)": 30.2, "ωB97M-V in C-PCM": 19.6}, "energy_without_thermal_terms_by_ωB97M-V_kJ_per_mol": -28.5, "centre": "Ge2", "centre's_charge": 1.73, "centre's_neighbours": [{"atoms": "Ge2–O5", "group": "OH(Si), which leaves", "length_ang": 2.069, "bond_order": 0.36, "charge": -0.9, "hydrogen_bonds_accepted": 0}, {"atoms": "Ge2–O1", "group": "OH", "length_ang": 1.795, "bond_order": 0.75, "charge": -0.87, "hydrogen_bonds_accepted": 0, "angle_from_the_leaving_atom": 86}, {"atoms": "Ge2–O3", "group": "OH", "length_ang": 1.801, "bond_order": 0.71, "charge": -0.83, "hydrogen_bonds_accepted": 1, "angle_from_the_leaving_atom": 84}, {"atoms": "Ge2–O4", "group": "OH", "length_ang": 1.82, "bond_order": 0.69, "charge": -0.93, "hydrogen_bonds_accepted": 0, "angle_from_the_leaving_atom": 179}, {"atoms": "Ge2–O11", "group": "O(P)", "length_ang": 1.827, "bond_order": 0.61, "charge": -0.96, "hydrogen_bonds_accepted": 0, "angle_from_the_leaving_atom": 85}], "other_changing_bonds": [{"atoms": "O5–H21", "length_ang": 1.162, "bond_order": 0.46}, {"atoms": "O9–H21", "length_ang": 1.254, "bond_order": 0.37}]}, {"point": "the products' complex", "molecules": "GeH₄PO₇⁻ + SiH₄O + 3 H₂O", "free_energy_at_25_C_kJ_per_mol": {"ωB97M-V": 12.5, "PBE0-D3(BJ)": 5.8, "r²SCAN-D4": 4.7, "LC-ωPBE-D3(BJ)": 10.2, "ωB97M-V in C-PCM": 6.0}, "energy_without_thermal_terms_by_ωB97M-V_kJ_per_mol": -52.6, "centre": "Ge2", "centre's_charge": 1.79, "centre's_neighbours": [{"atoms": "Ge2–O5", "group": "OH(Si), which leaves", "length_ang": 3.459, "bond_order": 0, "charge": -0.91, "hydrogen_bonds_accepted": 1}, {"atoms": "Ge2–O1", "group": "OH", "length_ang": 1.764, "bond_order": 0.8, "charge": -0.88, "hydrogen_bonds_accepted": 0}, {"atoms": "Ge2–O3", "group": "OH", "length_ang": 1.772, "bond_order": 0.78, "charge": -0.87, "hydrogen_bonds_accepted": 0}, {"atoms": "Ge2–O4", "group": "OH", "length_ang": 1.755, "bond_order": 0.83, "charge": -0.89, "hydrogen_bonds_accepted": 0}, {"atoms": "Ge2–O11", "group": "O(P)", "length_ang": 1.794, "bond_order": 0.67, "charge": -0.96, "hydrogen_bonds_accepted": 0}]}], "barrier": {"at_25_C_kJ_per_mol": {"ωB97M-V": 30.4, "PBE0-D3(BJ)": 30.1, "r²SCAN-D4": 22.7, "LC-ωPBE-D3(BJ)": 30.2, "ωB97M-V in C-PCM": 23.9}, "range_over_the_methods_kJ_per_mol": 7.7, "that_range_as_percent_of_ωB97M-V's_barrier": 25, "by_ωB97M-V_it_runs": "from the separate reactants to saddle 2", "its_parts_by_ωB97M-V_kJ_per_mol": {"energy_in_a_vacuum": -141.9, "the_continuum": 113.4, "zero_point_energy": -0.7, "thermal_enthalpy": -1.2, "minus_T_times_entropy": 60.8}, "the_same_rise_by_the_structures'_B3LYP-D4_kJ_per_mol": 28.1}, "rates": [{"celsius": 25, "barrier_by_ωB97M-V_kJ_per_mol": 30.4, "log10_of_the_rate_per_second_with_1_mol_per_L_of_etchant": {"ωB97M-V": 7.5, "PBE0-D3(BJ)": 7.5, "r²SCAN-D4": 8.8, "LC-ωPBE-D3(BJ)": 7.5, "ωB97M-V in C-PCM": 8.6}, "log10_of_the_dilute_rate_constant_from_the_separate_reactants_by_ωB97M-V_L_per_mol_s": 7.5}, {"celsius": 80, "barrier_by_ωB97M-V_kJ_per_mol": 41.9, "log10_of_the_rate_per_second_with_1_mol_per_L_of_etchant": {"ωB97M-V": 6.7, "PBE0-D3(BJ)": 6.7, "r²SCAN-D4": 8.2, "LC-ωPBE-D3(BJ)": 6.7, "ωB97M-V in C-PCM": 8.3}}, {"celsius": 160, "barrier_by_ωB97M-V_kJ_per_mol": 58.6, "log10_of_the_rate_per_second_with_1_mol_per_L_of_etchant": {"ωB97M-V": 5.9, "PBE0-D3(BJ)": 5.9, "r²SCAN-D4": 7.1, "LC-ωPBE-D3(BJ)": 5.9, "ωB97M-V in C-PCM": 7.2}}], "another_path": {"mechanism": "associative: the centre takes a new group, and the bond breaks afterwards", "points": ["the reactants' complex", "saddle 1", "intermediate 1", {"point": "saddle 3", "what": "Between the two ends of its descents, H27 moves from O14 to O5.", "unstable_mode_per_cm": "350i", "that_mode_mostly_changes": ["O14–H27", "O5–H27"], "free_energy_at_25_C_kJ_per_mol": {"ωB97M-V": 35.2, "PBE0-D3(BJ)": 33.6, "r²SCAN-D4": 22.0, "LC-ωPBE-D3(BJ)": 36.5, "ωB97M-V in C-PCM": 26.0}, "energy_without_thermal_terms_by_ωB97M-V_kJ_per_mol": -31.4, "centre": "Ge2", "centre's_charge": 1.73, "centre's_neighbours": [{"atoms": "Ge2–O5", "group": "OH(Si), which leaves", "length_ang": 2.027, "bond_order": 0.39, "charge": -0.88, "hydrogen_bonds_accepted": 0}, {"atoms": "Ge2–O1", "group": "OH", "length_ang": 1.792, "bond_order": 0.74, "charge": -0.86, "hydrogen_bonds_accepted": 0, "angle_from_the_leaving_atom": 85}, {"atoms": "Ge2–O3", "group": "OH", "length_ang": 1.801, "bond_order": 0.73, "charge": -0.85, "hydrogen_bonds_accepted": 1, "angle_from_the_leaving_atom": 88}, {"atoms": "Ge2–O4", "group": "OH", "length_ang": 1.859, "bond_order": 0.63, "charge": -0.88, "hydrogen_bonds_accepted": 1, "angle_from_the_leaving_atom": 178}, {"atoms": "Ge2–O10", "group": "O(P)", "length_ang": 1.811, "bond_order": 0.64, "charge": -0.96, "hydrogen_bonds_accepted": 0, "angle_from_the_leaving_atom": 84}], "other_changing_bonds": [{"atoms": "O5–H27", "length_ang": 1.147, "bond_order": 0.48}, {"atoms": "O14–H27", "length_ang": 1.282, "bond_order": 0.35}]}, {"point": "intermediate 2", "what": "an adduct", "molecules": "GeSiH₈PO₈⁻ + 3 H₂O", "free_energy_at_25_C_kJ_per_mol": {"ωB97M-V": 35.2, "PBE0-D3(BJ)": 37.0, "r²SCAN-D4": 28.4, "LC-ωPBE-D3(BJ)": 37.9, "ωB97M-V in C-PCM": 34.7}, "energy_without_thermal_terms_by_ωB97M-V_kJ_per_mol": -35.9, "centre": "Ge2", "centre's_charge": 1.73, "centre's_neighbours": [{"atoms": "Ge2–O5", "group": "OH(Si), which leaves", "length_ang": 2.063, "bond_order": 0.35, "charge": -0.84, "hydrogen_bonds_accepted": 0}, {"atoms": "Ge2–O1", "group": "OH", "length_ang": 1.79, "bond_order": 0.74, "charge": -0.86, "hydrogen_bonds_accepted": 0, "angle_from_the_leaving_atom": 82}, {"atoms": "Ge2–O3", "group": "OH", "length_ang": 1.794, "bond_order": 0.73, "charge": -0.86, "hydrogen_bonds_accepted": 1, "angle_from_the_leaving_atom": 86}, {"atoms": "Ge2–O4", "group": "OH", "length_ang": 1.792, "bond_order": 0.74, "charge": -0.88, "hydrogen_bonds_accepted": 0, "angle_from_the_leaving_atom": 84}, {"atoms": "Ge2–O7", "group": "O(P)", "length_ang": 1.876, "bond_order": 0.58, "charge": -0.98, "hydrogen_bonds_accepted": 0, "angle_from_the_leaving_atom": 176}]}, {"point": "saddle 4", "what": "Between the two ends of its descents, Ge2–O5 breaks.", "unstable_mode_per_cm": "58i", "that_mode_mostly_changes": ["Ge2–O5"], "free_energy_at_25_C_kJ_per_mol": {"ωB97M-V": 33.6, "PBE0-D3(BJ)": 37.1, "r²SCAN-D4": 29.3, "LC-ωPBE-D3(BJ)": 37.5, "ωB97M-V in C-PCM": 27.1}, "energy_without_thermal_terms_by_ωB97M-V_kJ_per_mol": -36.2, "note": "By ωB97M-V, with the thermal terms, it lies under a neighbouring minimum, and so is no barrier from that side.", "centre": "Ge2", "centre's_charge": 1.75, "centre's_neighbours": [{"atoms": "Ge2–O5", "group": "OH(Si), which leaves", "length_ang": 2.337, "bond_order": 0.21, "charge": -0.87, "hydrogen_bonds_accepted": 0}, {"atoms": "Ge2–O1", "group": "OH", "length_ang": 1.776, "bond_order": 0.78, "charge": -0.86, "hydrogen_bonds_accepted": 0, "angle_from_the_leaving_atom": 81}, {"atoms": "Ge2–O3", "group": "OH", "length_ang": 1.782, "bond_order": 0.75, "charge": -0.85, "hydrogen_bonds_accepted": 0, "angle_from_the_leaving_atom": 78}, {"atoms": "Ge2–O4", "group": "OH", "length_ang": 1.817, "bond_order": 0.69, "charge": -0.86, "hydrogen_bonds_accepted": 1, "angle_from_the_leaving_atom": 178}, {"atoms": "Ge2–O7", "group": "O(P)", "length_ang": 1.784, "bond_order": 0.68, "charge": -0.95, "hydrogen_bonds_accepted": 0, "angle_from_the_leaving_atom": 82}]}, "the products' complex"], "barrier_at_25_C_kJ_per_mol": {"ωB97M-V": 35.2, "PBE0-D3(BJ)": 37.1, "r²SCAN-D4": 31.9, "LC-ωPBE-D3(BJ)": 37.9, "ωB97M-V in C-PCM": 39.0}}, "net_reaction": {"about": "That bond's reaction with the neutral reagent, between separate molecules in the continuum with no explicit water, each at 1 mol/L but for water, which is pure. Against eight measured equilibria, ωB97M-V's net reactions are 28 kJ/mol (109%) too favourable for the four in which HF replaces a borate's OH, and 6 (47%) off on average for the rest.", "smiles": "O=P(O)(O)O + [OH][Ge]([OH])([OH])[O][SiH3] >> O=P(O)(O)[O][Ge]([OH])([OH])[OH] + O[SiH3]", "free_energy_at_25_C_kJ_per_mol": {"ωB97M-V": 6.5, "PBE0-D3(BJ)": 6.0, "r²SCAN-D4": 6.7, "LC-ωPBE-D3(BJ)": 7.1, "CCSD(T)": 7.7, "ωB97M-V in C-PCM": 9.4}, "energy_without_thermal_terms_by_ωB97M-V_kJ_per_mol": -1.8}, "starts_in_the_search": 9570, "series": ["Ge–OSiH₃, with OH or F on the centre, in which what changes is the number of F groups on the centre", "Ge(OH)₃–OSiH₃ with each etchant"], "structures_ang": {"the separate cluster": ["O 1.865 -1.162 -1.121", "Ge 0.266 -0.451 -0.840", "O -0.191 0.815 -1.991", "O -1.086 -1.580 -1.021", "O 0.420 0.152 0.808", "Si -0.483 0.978 1.921", "H 1.944 -1.561 -2.004", "H 0.478 1.516 -2.065", "H -0.996 -2.368 -0.460", "H -0.630 2.396 1.510", "H 0.240 0.899 3.210", "H -1.827 0.366 2.054"], "the reactants' complex": ["O -1.493 0.121 -0.819", "Ge -0.796 -1.483 -0.490", "O 0.966 -1.421 -0.333", "O -1.589 -2.273 0.880", "O -1.142 -2.484 -1.899", "Si -0.618 -2.591 -3.462", "O 0.468 2.632 1.542", "P 1.645 1.724 1.326", "O 2.195 1.867 -0.162", "O 2.913 2.211 2.188", "O 1.467 0.267 1.682", "O -0.737 -0.682 2.927", "O 0.336 1.760 -2.015", "O -1.943 1.418 1.466", "H -1.709 0.616 0.030", "H 1.225 -0.798 0.402", "H -1.339 -1.802 1.717", "H -1.747 -3.083 -4.284", "H -0.178 -1.260 -3.952", "H 0.515 -3.543 -3.555", "H 1.485 1.823 -0.880", "H 3.100 3.162 2.108", "H 0.123 -0.333 2.570", "H -0.571 -0.940 3.845", "H 0.659 1.295 -2.803", "H -0.360 1.166 -1.635", "H -1.781 0.700 2.111", "H -1.094 1.933 1.497"], "saddle 1": ["O -1.298 -0.065 0.510", "Ge -0.888 -0.233 -1.222", "O 0.845 -0.170 -1.656", "O -2.113 0.454 -2.305", "O -1.151 -1.978 -1.546", "Si -1.668 -3.257 -0.653", "O -1.247 4.510 -0.485", "P -0.663 3.200 -0.069", "O 0.681 3.520 0.738", "O -1.647 2.514 1.000", "O -0.368 2.169 -1.142", "O 0.850 -0.865 1.905", "O 2.206 1.489 1.467", "O 2.143 -2.081 -0.131", "H -0.551 -0.383 1.088", "H 1.134 0.754 -1.545", "H -1.994 1.421 -2.289", "H -1.551 -4.468 -1.502", "H -3.085 -3.088 -0.241", "H -0.842 -3.438 0.567", "H 1.226 2.715 0.994", "H -1.584 1.518 0.942", "H 1.358 -1.435 1.269", "H 0.799 -1.353 2.741", "H 2.789 1.235 0.735", "H 1.715 0.664 1.695", "H 3.103 -1.950 -0.108", "H 1.801 -1.400 -0.756"], "intermediate 1": ["O 0.216 -0.896 1.534", "Ge 0.994 -0.253 0.035", "O 2.764 -0.421 -0.203", "O -0.042 0.400 -1.315", "O 1.179 1.458 0.777", "Si 2.483 2.416 1.044", "O 0.521 -3.910 -2.446", "P -0.118 -2.747 -1.780", "O -0.509 -1.646 -2.867", "O -1.465 -3.212 -1.095", "O 0.742 -2.037 -0.715", "O -2.311 -1.733 0.850", "O -1.327 2.266 1.611", "O -2.687 0.747 -0.291", "H 0.193 -0.195 2.205", "H 2.963 -1.271 -0.627", "H 0.085 1.358 -1.411", "H 1.988 3.681 1.646", "H 3.201 2.744 -0.215", "H 3.449 1.795 1.987", "H -0.425 -0.730 -2.479", "H -1.827 -2.610 -0.352", "H -1.434 -1.500 1.236", "H -2.607 -0.873 0.461", "H -1.393 3.226 1.499", "H -0.412 2.037 1.318", "H -1.886 0.571 -0.826", "H -2.334 1.335 0.417"], "saddle 2": ["O 2.312 0.651 1.541", "Ge 0.578 0.253 1.306", "O -0.788 1.351 1.723", "O 0.438 -0.798 2.785", "O 0.698 1.423 -0.397", "Si 0.096 2.927 -0.751", "O 1.772 -2.705 -0.935", "P 0.818 -1.584 -1.191", "O 1.414 -0.334 -1.863", "O -0.392 -2.122 -2.060", "O 0.139 -1.092 0.149", "O -2.979 0.613 0.126", "O -2.194 -0.248 -2.343", "O 2.034 -3.013 1.859", "H 2.624 1.227 0.826", "H -1.102 1.170 2.625", "H 0.954 -1.616 2.618", "H 0.480 3.880 0.316", "H -1.378 2.908 -0.896", "H 0.701 3.347 -2.039", "H 1.067 0.676 -1.206", "H -1.103 -1.415 -2.208", "H -3.374 -0.138 0.595", "H -2.227 0.895 0.695", "H -1.800 0.517 -2.791", "H -2.453 0.083 -1.444", "H 1.721 -3.901 2.083", "H 1.945 -2.954 0.878"], "the products' complex": ["O 1.577 0.803 2.230", "Ge 0.052 -0.077 2.336", "O -1.212 1.109 2.702", "O 0.119 -1.312 3.581", "O 1.147 2.035 -0.174", "Si -0.137 3.012 -0.544", "O 1.237 -2.624 0.016", "P 0.422 -1.459 -0.460", "O 1.178 -0.364 -1.185", "O -0.751 -2.015 -1.374", "O -0.388 -0.800 0.755", "O 0.320 0.569 -3.589", "O -2.110 -0.095 -2.575", "O 1.097 -3.555 2.515", "H 1.558 1.383 1.428", "H -2.103 0.720 2.724", "H 0.481 -2.178 3.228", "H -0.189 4.067 0.494", "H -1.407 2.241 -0.548", "H 0.037 3.639 -1.879", "H 1.180 1.125 -0.608", "H -1.314 -1.299 -1.807", "H 0.718 0.244 -2.742", "H 0.603 1.493 -3.671", "H -1.317 0.293 -3.026", "H -2.377 0.571 -1.923", "H 0.445 -4.272 2.532", "H 1.133 -3.257 1.565"], "saddle 3": ["O -2.759 -0.879 0.058", "Ge -1.395 0.149 -0.484", "O -0.933 0.321 -2.217", "O -2.338 1.751 -0.450", "O -0.333 -1.576 -0.457", "Si -0.865 -3.143 -0.247", "O 1.042 1.890 2.560", "P 0.267 2.082 1.287", "O -1.085 2.881 1.638", "O -0.245 0.644 0.825", "O 0.977 2.766 0.147", "O 1.860 1.212 -1.840", "O 2.680 -0.273 2.112", "O 2.036 -1.045 -0.403", "H -3.572 -0.352 0.109", "H -0.590 -0.521 -2.555", "H -2.333 2.193 -1.312", "H -1.892 -3.473 -1.260", "H 0.324 -4.008 -0.441", "H -1.403 -3.354 1.115", "H -1.736 2.710 0.906", "H 2.103 0.500 2.347", "H 1.593 1.829 -1.104", "H 1.002 0.991 -2.249", "H 2.455 -0.961 2.756", "H 2.274 -0.773 0.527", "H 0.792 -1.355 -0.416", "H 2.074 -0.205 -0.949"], "intermediate 2": ["O 1.265 2.628 -0.016", "Ge 0.601 0.981 -0.246", "O -1.169 0.720 -0.119", "O 1.677 -0.441 -0.073", "O 0.614 0.992 1.816", "Si 0.798 2.304 2.854", "O 0.697 1.071 -2.118", "P -0.245 0.441 -3.232", "O -1.665 0.421 -2.699", "O 0.271 -1.073 -3.407", "O 0.008 1.132 -4.537", "O -0.341 -2.863 -1.520", "O -1.583 -1.813 0.708", "O 0.025 -1.277 2.814", "H 1.352 3.076 -0.873", "H -1.548 -0.858 0.434", "H 1.876 -0.797 -0.954", "H 0.508 1.774 4.207", "H 2.184 2.813 2.798", "H -0.171 3.360 2.502", "H -1.521 0.639 -1.054", "H 0.008 -1.695 -2.669", "H -0.829 -2.532 -0.727", "H -0.907 -3.553 -1.896", "H -0.585 -1.625 2.113", "H -2.520 -2.022 0.844", "H 0.791 -1.873 2.813", "H 0.408 0.071 2.237"], "saddle 4": ["O -0.755 2.326 -1.813", "Ge -0.421 0.693 -1.201", "O 1.147 -0.046 -1.614", "O -1.596 -0.259 -2.207", "O 1.042 1.899 0.165", "Si 2.704 1.747 0.204", "O -1.222 0.365 0.358", "P -0.925 -0.667 1.548", "O -1.070 0.081 2.844", "O -2.146 -1.691 1.446", "O 0.382 -1.368 1.293", "O -2.081 -2.713 -1.005", "O -0.066 2.548 2.448", "O 0.603 -3.240 -0.618", "H -0.494 1.677 2.676", "H 1.011 -0.903 -2.051", "H -1.363 -0.266 -3.149", "H 3.126 0.398 0.641", "H 3.218 2.747 1.174", "H 3.230 2.043 -1.145", "H -1.986 -1.872 -1.512", "H -0.179 2.968 -1.367", "H -1.155 -3.051 -0.954", "H 0.591 2.191 1.023", "H -0.798 3.176 2.345", "H -2.190 -2.135 0.541", "H 0.824 -4.079 -0.187", "H 0.570 -2.568 0.116"]}, "run_times": ["search by a learned potential (OrbMol-v2) plus a model of solvation (28 atoms): 651 s on 32 vCPUs (AMD EPYC).", "convergence of saddles, with the descents to their ends, by B3LYP-D4 in C-PCM water, in PySCF, 4 runs (28 atoms): 629 to 933 s each on 16 vCPUs (AMD EPYC, Intel Xeon).", "relaxation of the lowest candidates by B3LYP-D4 in C-PCM water, in PySCF, 4 runs (28 atoms): 500 to 757 s each on 16 vCPUs (AMD EPYC, Intel Xeon).", "vibrations by B3LYP-D4 in C-PCM water, in PySCF, 8 runs (28 atoms): 656 to 850 s each on 32 vCPUs (AMD EPYC, Intel Xeon).", "search by a learned potential (OrbMol-v2) plus a model of solvation, 3 runs (12 to 16 atoms): 72 to 438 s each on 16 vCPUs (AMD EPYC).", "relaxation of the lowest candidates by B3LYP-D4 in C-PCM water, in PySCF, 4 runs (6 to 16 atoms): 17 to 307 s each on 4 vCPUs (AMD EPYC, Intel Xeon).", "vibrations by B3LYP-D4 in C-PCM water, in PySCF, 3 runs (6 to 12 atoms): 21 to 275 s each on 4 vCPUs (AMD EPYC).", "vibrations by B3LYP-D4 in C-PCM water, in PySCF, 2 runs (14 to 16 atoms): 207 to 235 s each on 16 vCPUs (AMD EPYC, Intel Xeon).", "search by a learned potential (OrbMol-v2) plus a model of solvation, 2 runs (6 to 8 atoms): 18 to 161 s each on 4 vCPUs (AMD EPYC).", "relaxation of the lowest candidates by B3LYP-D4 in C-PCM water, in PySCF (14 atoms): 247 s on 8 vCPUs (Intel Xeon).", "def2-TZVPD single points in PySCF, in four functionals in SMD water, and in ωB97M-V also in C-PCM and a vacuum, 8 runs (28 atoms): 796 to 1,057 s each on 8 vCPUs (AMD EPYC, Intel Xeon).", "def2-TZVPD single points in PySCF, in four functionals in SMD water, and in ωB97M-V also in C-PCM and a vacuum, 5 runs (6 to 16 atoms): 39 to 298 s each on 4 vCPUs (AMD EPYC)."]}